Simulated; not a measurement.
{"material": "amorphous Sc₀.₅Si₀.₅O₁.₀₇N₀.₄₆ on AlGaAs₂", "family": "amorphous insulators on silicon, germanium and other cubic channels", "design": {"channel": "AlGaAs2", "host": "Sc", "guest": "Si", "share": 0.5, "nitrogen": 0.3}, "what": "one cell of amorphous Sc₀.₅Si₀.₅O₁.₀₇N₀.₄₆", "formula": "Sc23N21O49Si23", "method": "Quenched from the melt with the learned potential PET-MAD, which also gave the vibrations, and relaxed with its cell in r²SCAN (our DFT code). The gap with vibrations is from one snapshot, so its difference from the gap at rest is noisy. A gap is at Γ. It passes over one filled level for every 20 anions, and up to as many empty ones that are spread over fewer than ten atoms. The optical permittivity is from r²SCAN in VASP.", "check_against_measurements": {"summary": "This method failed its check, against internal photoemission from one group on 12 channels and photoemission from seven groups on silicon. Between channels, a change in the insulator's conduction edge over the channel's valence edge was 0.68 eV off (root mean square), where 0.5 was allowed and predicting no change gives 0.70. A change of insulator was 0.69 eV off for electrons, against 0.64, and 0.87 for holes, against 0.92. Without silica, both were about twice as far off as predicting no change. Against internal photoemission, the conduction edges of insulators other than silica lay 0.5 eV too low on silicon, on average, and 0.5 eV too high on germanium. Barriers for holes were 0.7 eV too high on average, and Al₂O₃'s and HfO₂'s on silicon 0.9 to 2.3 eV too high. Nine of the alloy channels weren't compared, SiGe among them. The channel's gap, which the barrier for electrons subtracts, is unchecked, as are the density, the permittivity and the bonds.", "properties": {}}, "caveats": ["By our own rule, a cell is partly crystallised if its cations' strongest Bragg peak is over half a perfect crystal's. Glassy ones have 0.15 to 0.4 of it, and some lie between.", "The hybrid's gaps of these glasses can miss those of real films by about 2 eV either way. Silica's is 9.9 eV against a measured 8.9 (Afanas'ev and Stesmans, 2000)."], "quench_ps": 14.4, "partly_crystallised": false, "density_g_cm3": 3.115, "optical_permittivity_zz": 3.688, "gap_ev": {"r2scan": 3.761, "hse06": 4.771, "dielectric_dependent_pbe0": 5.731, "dielectric_dependent_pbe0_with_vibrations": 5.526}, "cations": {"Sc": {"anions_around": 5.739, "median_bond_angstrom": 2.156}, "Si": {"anions_around": 4.0, "median_bond_angstrom": 1.665}}, "largest_force_left_ev_angstrom": 0.042, "structure_from_learned_potential": {"lattice_angstrom": [[11.4, 0.0, 0.0], [0.0, 11.4, 0.0], [0.0, 0.0, 11.4]], "sites_fractional": [["O", 0.5192, 0.3027, 0.7135], ["N", 0.9156, 0.3112, 0.0159], ["O", 0.6835, 0.6454, 0.616], ["O", 0.3986, 0.7753, 0.1804], ["Sc", 0.6512, 0.6787, 0.4094], ["O", 0.7684, 0.4328, 0.5922], ["N", 0.38, 0.0414, 0.8811], ["Sc", 0.0311, 0.4843, 0.7075], ["Si", 0.2155, 0.3654, 0.9234], ["Sc", 0.4617, 0.5322, 0.9004], ["O", 0.9285, 0.8708, 0.8842], ["Sc", 0.6391, 0.7983, 0.0266], ["Si", 0.1919, 0.7648, 0.4164], ["N", 0.5208, 0.7924, 0.7238], ["Sc", 0.3717, 0.3959, 0.6763], ["O", 0.9294, 0.6825, 0.1906], ["Sc", 0.1272, 0.9882, 0.2065], ["Si", 0.3667, 0.7292, 0.0449], ["Sc", 0.4234, 0.2251, 0.8716], ["Sc", 0.9276, 0.7603, 0.5257], ["O", 0.6727, 0.8162, 0.2725], ["O", 0.8887, 0.9045, 0.411], ["O", 0.8904, 0.0708, 0.985], ["O", 0.2426, 0.7922, 0.5567], ["Si", 0.176, 0.8935, 0.6377], ["Si", 0.1535, 0.8386, 0.9193], ["O", 0.1583, 0.5414, 0.6094], ["N", 0.7807, 0.8951, 0.073], ["O", 0.2877, 0.8116, 0.964], ["O", 0.9555, 0.3192, 0.6457], ["O", 0.4059, 0.564, 0.7124], ["Sc", 0.9553, 0.5242, 0.3126], ["O", 0.7276, 0.4179, 0.1561], ["Si", 0.237, 0.504, 0.1438], ["Si", 0.8231, 0.3563, 0.6997], ["N", 0.911, 0.0973, 0.5567], ["Si", 0.614, 0.1944, 0.7176], ["Si", 0.6279, 0.6926, 0.7465], ["N", 0.2136, 0.3837, 0.0706], ["O", 0.2526, 0.6327, 0.4084], ["O", 0.4789, 0.674, 0.4607], ["N", 0.5898, 0.0798, 0.6273], ["O", 0.0949, 0.4513, 0.4014], ["N", 0.3625, 0.1893, 0.4924], ["O", 0.0561, 0.9086, 0.5565], ["Sc", 0.5337, 0.9653, 0.7928], ["Si", 0.2627, 0.1542, 0.5909], ["O", 0.9164, 0.6151, 0.6439], ["O", 0.1119, 0.5743, 0.1713], ["O", 0.695, 0.6264, 0.0633], ["N", 0.0891, 0.4094, 0.8596], ["Si", 0.8113, 0.8646, 0.7983], ["Si", 0.6159, 0.9155, 0.3618], ["Si", 0.016, 0.6426, 0.0811], ["Si", 0.8335, 0.316, 0.142], ["O", 0.5158, 0.2555, 0.3154], ["Si", 0.9561, 0.4247, 0.9305], ["N", 0.2487, 0.0162, 0.6458], ["O", 0.0511, 0.0596, 0.3566], ["N", 0.8588, 0.4423, 0.8126], ["O", 0.1564, 0.8358, 0.7714], ["Sc", 0.7768, 0.5832, 0.9098], ["Sc", 0.7034, 0.0661, 0.9938], ["O", 0.0841, 0.7401, 0.9984], ["Sc", 0.4074, 0.7058, 0.6167], ["O", 0.039, 0.1406, 0.7716], ["O", 0.6794, 0.0419, 0.3896], ["N", 0.4424, 0.187, 0.0607], ["N", 0.5824, 0.5751, 0.271], ["N", 0.7341, 0.745, 0.8419], ["N", 0.4745, 0.9518, 0.3385], ["O", 0.7318, 0.2053, 0.124], ["O", 0.2888, 0.2254, 0.7158], ["O", 0.8397, 0.8632, 0.6581], ["Sc", 0.023, 0.1777, 0.9665], ["Sc", 0.3614, 0.32, 0.3717], ["Sc", 0.8492, 0.8344, 0.2309], ["Si", 0.3653, 0.9026, 0.2549], ["N", 0.9385, 0.5572, 0.9938], ["O", 0.5352, 0.4513, 0.061], ["Sc", 0.4197, 0.6206, 0.3069], ["Si", 0.0057, 0.1799, 0.6381], ["O", 0.4854, 0.699, 0.9784], ["Sc", 0.2616, 0.2187, 0.1186], ["O", 0.7497, 0.239, 0.7141], ["Sc", 0.5135, 0.1165, 0.4423], ["O", 0.3176, 0.4364, 0.4995], ["O", 0.6138, 0.5637, 0.8177], ["O", 0.2304, 0.2506, 0.2867], ["Sc", 0.7408, 0.996, 0.5604], ["Si", 0.4294, 0.0389, 0.024], ["O", 0.7239, 0.9754, 0.8242], ["Sc", 0.5689, 0.2828, 0.152], ["O", 0.2093, 0.2149, 0.9354], ["N", 0.3467, 0.3969, 0.864], ["Si", 0.9799, 0.003, 0.4674], ["O", 0.6507, 0.8494, 0.4858], ["O", 0.5954, 0.1558, 0.8577], ["O", 0.1282, 0.9745, 0.9522], ["O", 0.3215, 0.4793, 0.2558], ["Si", 0.7992, 0.5696, 0.5721], ["O", 0.9916, 0.9113, 0.1339], ["O", 0.1249, 0.1991, 0.5544], ["O", 0.0942, 0.1472, 0.1396], ["Sc", 0.0597, 0.2464, 0.3181], ["Si", 0.9098, 0.9332, 0.0147], ["Sc", 0.2152, 0.0728, 0.8177], ["N", 0.827, 0.6162, 0.4332], ["N", 0.2331, 0.8658, 0.3164], ["O", 0.0567, 0.7244, 0.4159], ["Si", 0.1989, 0.5132, 0.4773], ["O", 0.3277, 0.9942, 0.1419], ["N", 0.5516, 0.9563, 0.0147], ["N", 0.9238, 0.3476, 0.2586], ["O", 0.3079, 0.6002, 0.0605], ["Si", 0.6318, 0.5262, 0.1429]]}, "structure_after_r2scan": {"lattice_angstrom": [[11.668, 0.025, -0.071], [0.025, 11.622, 0.096], [-0.071, 0.096, 10.844]], "sites_fractional": [["O", 0.5173, 0.3, 0.7092], ["N", 0.9148, 0.3112, 0.0157], ["O", 0.6854, 0.6441, 0.6132], ["O", 0.4022, 0.7734, 0.1829], ["Sc", 0.6436, 0.6852, 0.4153], ["O", 0.7763, 0.4392, 0.5733], ["N", 0.3845, 0.0435, 0.8775], ["Sc", 0.0315, 0.4773, 0.6856], ["Si", 0.2136, 0.3619, 0.9157], ["Sc", 0.4651, 0.5307, 0.9021], ["O", 0.9272, 0.8741, 0.8859], ["Sc", 0.6325, 0.8002, 0.0593], ["Si", 0.1906, 0.7675, 0.4126], ["N", 0.525, 0.7921, 0.726], ["Sc", 0.3733, 0.398, 0.6759], ["O", 0.9357, 0.6731, 0.1906], ["Sc", 0.1285, 0.979, 0.1869], ["Si", 0.3711, 0.7245, 0.0429], ["Sc", 0.4242, 0.2233, 0.8683], ["Sc", 0.9308, 0.7629, 0.529], ["O", 0.6601, 0.8154, 0.2628], ["O", 0.8839, 0.9041, 0.4066], ["O", 0.8926, 0.0691, 0.9943], ["O", 0.2419, 0.8001, 0.5565], ["Si", 0.1731, 0.8996, 0.6345], ["Si", 0.1573, 0.8363, 0.9252], ["O", 0.1716, 0.5575, 0.632], ["N", 0.7788, 0.8926, 0.0781], ["O", 0.2911, 0.806, 0.9595], ["O", 0.9494, 0.3132, 0.6355], ["O", 0.4143, 0.5628, 0.7155], ["Sc", 0.9489, 0.5165, 0.3144], ["O", 0.7359, 0.4206, 0.1671], ["Si", 0.2395, 0.5019, 0.1411], ["Si", 0.8222, 0.3579, 0.6886], ["N", 0.9113, 0.0969, 0.5452], ["Si", 0.6141, 0.1964, 0.715], ["Si", 0.631, 0.6936, 0.7495], ["N", 0.2129, 0.3833, 0.0686], ["O", 0.2503, 0.637, 0.4101], ["O", 0.4739, 0.6833, 0.4652], ["N", 0.5914, 0.0822, 0.6234], ["O", 0.0772, 0.4755, 0.4351], ["N", 0.3586, 0.1853, 0.4854], ["O", 0.051, 0.9091, 0.5586], ["Sc", 0.538, 0.9636, 0.7936], ["Si", 0.2561, 0.1569, 0.5845], ["O", 0.9183, 0.6147, 0.6405], ["O", 0.1195, 0.571, 0.1725], ["O", 0.6999, 0.6262, 0.0748], ["N", 0.0859, 0.399, 0.8484], ["Si", 0.8099, 0.8632, 0.7995], ["Si", 0.6109, 0.9174, 0.356], ["Si", 0.0224, 0.6368, 0.08], ["Si", 0.8339, 0.3149, 0.1474], ["O", 0.5148, 0.2632, 0.3206], ["Si", 0.9579, 0.4226, 0.9247], ["N", 0.2397, 0.0216, 0.6418], ["O", 0.0546, 0.0457, 0.3488], ["N", 0.8588, 0.4423, 0.805], ["O", 0.1532, 0.8427, 0.7732], ["Sc", 0.7804, 0.5834, 0.9145], ["Sc", 0.706, 0.0625, 0.9984], ["O", 0.0886, 0.737, 0.9997], ["Sc", 0.4025, 0.7101, 0.6261], ["O", 0.0389, 0.139, 0.7691], ["O", 0.673, 0.0416, 0.3768], ["N", 0.4411, 0.1864, 0.0659], ["N", 0.5786, 0.5722, 0.2803], ["N", 0.7405, 0.7425, 0.841], ["N", 0.4712, 0.9515, 0.34], ["O", 0.7319, 0.2098, 0.1258], ["O", 0.2844, 0.2275, 0.7123], ["O", 0.8387, 0.8658, 0.6532], ["Sc", 0.0181, 0.1814, 0.963], ["Sc", 0.3587, 0.3239, 0.3714], ["Sc", 0.8499, 0.8158, 0.2396], ["Si", 0.3645, 0.9004, 0.2548], ["N", 0.9473, 0.5535, 0.9882], ["O", 0.5448, 0.4489, 0.0637], ["Sc", 0.4184, 0.6181, 0.3101], ["Si", 0.0027, 0.179, 0.6291], ["O", 0.4904, 0.6969, 0.981], ["Sc", 0.2594, 0.2191, 0.1212], ["O", 0.7434, 0.247, 0.7022], ["Sc", 0.5098, 0.1172, 0.4391], ["O", 0.3045, 0.4369, 0.5017], ["O", 0.6178, 0.5666, 0.824], ["O", 0.2211, 0.2632, 0.2911], ["Sc", 0.7419, 0.9992, 0.5546], ["Si", 0.4335, 0.0407, 0.0285], ["O", 0.7237, 0.9726, 0.8228], ["Sc", 0.5707, 0.2823, 0.1517], ["O", 0.2075, 0.2142, 0.9341], ["N", 0.3471, 0.3932, 0.8642], ["Si", 0.9771, 0.9982, 0.4606], ["O", 0.6525, 0.8538, 0.4852], ["O", 0.5996, 0.1565, 0.8618], ["O", 0.1368, 0.967, 0.9714], ["O", 0.3234, 0.4793, 0.2589], ["Si", 0.8014, 0.5759, 0.565], ["O", 0.986, 0.8996, 0.1423], ["O", 0.1199, 0.202, 0.5416], ["O", 0.0973, 0.1451, 0.1391], ["Sc", 0.0589, 0.2264, 0.3173], ["Si", 0.9054, 0.932, 0.0209], ["Sc", 0.2173, 0.0716, 0.823], ["N", 0.8241, 0.6325, 0.4218], ["N", 0.2329, 0.8648, 0.3071], ["O", 0.058, 0.7346, 0.4146], ["Si", 0.1961, 0.5259, 0.4901], ["O", 0.3318, 0.9923, 0.1367], ["N", 0.5546, 0.9596, 0.0218], ["N", 0.9271, 0.34, 0.2683], ["O", 0.3139, 0.5971, 0.0564], ["Si", 0.6371, 0.5232, 0.152]]}, "run_times": ["r²SCAN and HSE06 on the channel's crystal in our DFT code (8 atoms): 41 s on 16 vCPUs (AMD EPYC).", "melt, quench and vibrations of the glass with PET-MAD, 6 runs (116 atoms): 2,148 to 4,333 s each on 4 vCPUs (AMD EPYC).", "r²SCAN relaxation of the glass in our DFT code, 6 runs (116 atoms): 137 to 401 s each on 16 vCPUs (AMD EPYC, Intel Xeon).", "levels of the glass in our DFT code, once with HSE06 and twice with dielectric-dependent PBE0, 6 runs (116 atoms): 233 to 393 s each on 16 vCPUs (AMD EPYC, Intel Xeon).", "melt and quench of the insulator on the channel with PET-MAD, 10 runs (245 atoms): 622 to 1,292 s each on 16 vCPUs (AMD EPYC, Intel Xeon).", "r²SCAN relaxation of the stack in our DFT code, 10 runs (245 atoms): 180 to 632 s each on 16 vCPUs (AMD EPYC, Intel Xeon)."]}